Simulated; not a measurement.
{"formula": "Cu4AgAl3", "space_group": "Pmma", "property": "plasma frequency and Fermi velocity", "method": {"name": "r²SCAN", "program": "The DFT code and BoltzTraP2 26.3.1", "known_error": "In our tests on 28 metals, its plasma frequencies missed the measured ones by 13% in the median and were mostly too high, most of all in the magnets Fe and FeSn, at 1.7 and 2.6 times the measured."}, "notes": ["BoltzTraP2 interpolated the bands from 1122 irreducible k-points. The sums over the Fermi surface are at 300 K, without spin–orbit coupling. The plasma frequency is Drude's, unscreened. All electrons are taken to have one mean free path λ, which isn't calculated. Correlations that make electrons heavier are left out."], "structure": {"cell": {"a": 8.532, "b": 5.547, "c": 4.494}, "sites": [["Cu", "4g", 0, 0.2615, 0], ["Cu", "4k", 0.25, 0.2646, 0.3645], ["Ag", "2c", 0, 0, 0.5], ["Al", "2d", 0, 0.5, 0.5], ["Al", "2e", 0.25, 0, 0.8933], ["Al", "2f", 0.25, 0.5, 0.8789]], "relaxed_in": "r²SCAN", "starting_structure": "a calculated one from the Alexandria database"}, "values": {"plasma_frequency_eV": 6.17, "rms_fermi_velocity_1e5_m_per_s": 9.35, "resistivity_times_mean_free_path_1e-16_ohm_m2": 12.9, "lowest_plasma_frequency_eV": 5.32, "highest_plasma_frequency_eV": 7.12, "resistivity_times_mean_free_path_along_best_axis_1e-16_ohm_m2": 10.5, "resistivity_times_mean_free_path_along_worst_axis_1e-16_ohm_m2": 16.1}, "ground_state": {"method": "r²SCAN", "program": "dft", "energy_above_hull_meV_per_atom": 45, "magnetic_order": "none"}, "notes_on_the_results": {"notes": ["The plasma frequency is 7.12 eV along a, 5.95 along b and 5.32 along c, with a root mean square of 6.17. On their own k-mesh, these sums have 0.22 states per eV and atom at the Fermi level.", "The resistivity times λ is 10.5 × 10⁻¹⁶ Ω m² along a, 13.4 along b and 16.1 along c, with a harmonic mean of 12.9."]}, "run_times": {"this_property": ["r²SCAN single point with band energies, 8 runs (16 atoms, 224 k-points): from 10 s (bands at 72 k-points) to 27 s (bands at 561 k-points) on 16 vCPUs, summing to 2.8 min.", "BoltzTraP2, band interpolation and Boltzmann transport, 4 runs (16 atoms, 7 bands): from 11 s (72 irreducible k-points) to 18 s (1,122 irreducible k-points) on 4 vCPUs (Intel Xeon), summing to 54 s.", "Together these used 48 vCPU-minutes."]}}